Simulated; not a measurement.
{"material": "K(110) on MoSi₂(101) (molybdenum disilicide structure)", "family": "metal films on silicides and a germanide", "design": {"metal": "K(110)", "substrate": "MoSi2(101)"}, "interface": "K(110) on MoSi₂(101) (molybdenum disilicide structure)", "metal_structure": "bcc", "model": "A clean film on a clean face, at 0 K. It is strained to a common cell with at least six of its atoms to a layer, and never to a smaller one or a multiple of that, even where the two lattices match, so it usually meets the face at many different sites. The work of adhesion is the work to part them, or twice the metal's surface energy if that is less. The contact angle follows from it by the Young–Dupré equation.", "method": "r²SCAN+rVV10 with PAW at 450 eV, in the DFT code. The learned potential PET-MAD searched for the face's reconstruction and the film's placing, and DFT relaxed the lowest that it found, with the ceramic's lower half held and the film's outer layers rigid. There is no dipole correction. Each material's crystal and surface energy, and an insulator's band edges, were calculated once beforehand, and aren't among this design's timed runs.", "check_against_measurements": {"summary": "No measurement of wetting was found for these crystals, so the values are unchecked. On insulating oxides and halides, the same method's changes were 0.73 J/m² off, against 0.84 for predicting none.", "properties": {}}, "caution": "Some of these results are doubtful; see the notes after them.", "work_of_adhesion_J_per_m2": 0.26, "work_to_part_J_per_m2": 1.31, "work_to_part_before_sides_relax_J_per_m2": 1.35, "work_to_part_by_PET_MAD_J_per_m2": 1.02, "given_back_as_sides_relax_J_per_m2": {"film": 0.03, "ceramic": 0.01}, "contact_angle_degrees": 0, "metal_surface_energy_J_per_m2": 0.13, "ceramic_surface_energy_mean_of_both_faces_J_per_m2": 2.61, "first_layer_above_highest_ceramic_atom_angstrom": 2.41, "first_layer_to_nearest_ceramic_atom": {"K–Si": {"least_angstrom": 3.31, "mean_angstrom": 3.35, "film_atoms": 7, "film_atoms_near_the_least": 7, "near_means_within_angstrom": 0.35}, "K–Mo": {"least_angstrom": 3.43, "mean_angstrom": 3.55, "film_atoms": 7, "film_atoms_near_the_least": 7, "near_means_within_angstrom": 0.35}}, "in_the_top_angstrom_of_a_cell_of_the_bare_face": "1 Si and 1 Mo", "area_angstrom2": 134.9, "film_principal_strains": [-0.0033, -0.0271], "angle_as_laid_between_film_shortest_in_plane_bond_and_face_shortest_repeat_degrees": 41.4, "k_mesh": [6, 1, 1], "crystals": ["MoSi₂ is indexed in I4/mmm, with a = 3.197 Å, c = 7.811 Å, as DFT relaxed it. It started from the Crystallography Open Database's entry 1010282, which PET-MAD relaxed first."], "structure_relaxed_by_PET_MAD": {"cell_angstrom": [[-3.38, 2.989, 0.0], [-21.464, -20.926, 0.0], [0.0, 0.0, 32.841]], "elements": ["Si", "Si", "Si", "Si", "Si", "Si", "Si", "Si", "Si", "Si", "Mo", "Mo", "Mo", "Mo", "Mo", "Mo", "Mo", "Mo", "Mo", "Mo", "Si", "Si", "Si", "Si", "Si", "Si", "Si", "Si", "Si", "Si", "Si", "Si", "Si", "Si", "Si", "Si", "Si", "Si", "Si", "Si", "Mo", "Mo", "Mo", "Mo", "Mo", "Mo", "Mo", "Mo", "Mo", "Mo", "Si", "Si", "Si", "Si", "Si", "Si", "Si", "Si", "Si", "Si", "Si", "Si", "Si", "Si", "Si", "Si", "Si", "Si", "Si", "Si", "Mo", "Mo", "Mo", "Mo", "Mo", "Mo", "Mo", "Mo", "Mo", "Mo", "Si", "Si", "Si", "Si", "Si", "Si", "Si", "Si", "Si", "Si", "K", "K", "K", "K", "K", "K", "K", "K", "K", "K", "K", "K", "K", "K", "K", "K", "K", "K", "K", "K", "K", "K", "K", "K", "K", "K", "K", "K"], "positions_angstrom": [[-20.243, -19.679, 5.5], [-19.111, -16.689, 5.5], [-16.846, -10.71, 5.5], [-17.978, -13.7, 5.5], [-12.334, -10.71, 5.5], [-10.069, -4.731, 5.5], [-11.201, -7.721, 5.5], [-5.556, -4.731, 5.5], [-3.292, 1.248, 5.5], [-4.424, -1.742, 5.5], [-21.405, -15.821, 6.389], [-16.892, -15.821, 6.389], [-14.628, -9.842, 6.389], [-15.76, -12.832, 6.389], [-10.115, -9.842, 6.389], [-7.851, -3.863, 6.389], [-8.983, -6.853, 6.389], [-6.719, -0.874, 6.389], [-22.537, -18.811, 6.389], [-2.206, -0.874, 6.389], [-20.326, -17.939, 7.295], [-19.194, -14.95, 7.295], [-13.549, -11.96, 7.295], [-18.061, -11.96, 7.295], [-12.416, -8.97, 7.295], [-6.771, -5.981, 7.295], [-11.284, -5.981, 7.295], [-5.639, -2.992, 7.295], [-24.838, -17.939, 7.295], [-4.507, -0.002, 7.295], [-22.574, -17.087, 8.276], [-18.062, -17.087, 8.276], [-15.797, -11.108, 8.276], [-16.929, -14.098, 8.276], [-14.665, -8.119, 8.276], [-9.02, -5.129, 8.276], [-10.152, -8.119, 8.276], [-7.888, -2.14, 8.276], [-2.243, 0.85, 8.276], [-3.375, -2.14, 8.276], [-20.315, -16.234, 9.281], [-19.183, -13.244, 9.281], [-13.538, -10.255, 9.281], [-14.67, -13.244, 9.281], [-12.406, -7.266, 9.281], [-6.761, -4.276, 9.281], [-7.893, -7.266, 9.281], [-5.628, -1.287, 9.281], [-21.447, -19.224, 9.281], [-4.496, 1.703, 9.281], [-19.198, -18.359, 10.301], [-18.075, -15.381, 10.306], [-15.802, -9.39, 10.296], [-16.938, -12.386, 10.29], [-11.296, -9.402, 10.305], [-9.024, -3.411, 10.294], [-10.164, -6.411, 10.292], [-4.516, -3.42, 10.309], [-23.714, -18.36, 10.29], [-3.388, -0.433, 10.3], [-21.443, -17.513, 11.263], [-20.311, -14.534, 11.286], [-14.667, -11.528, 11.253], [-15.804, -14.518, 11.242], [-13.536, -8.558, 11.283], [-7.893, -5.552, 11.245], [-9.029, -8.55, 11.251], [-6.755, -2.574, 11.287], [-1.117, 0.436, 11.241], [-5.628, 0.415, 11.27], [-20.35, -19.642, 12.177], [-19.202, -16.668, 12.215], [-16.951, -10.669, 12.17], [-18.075, -13.647, 12.191], [-12.431, -10.688, 12.206], [-10.179, -4.691, 12.169], [-11.298, -7.68, 12.2], [-5.657, -4.712, 12.201], [-3.393, 1.302, 12.18], [-4.513, -1.709, 12.211], [-21.487, -15.82, 13.138], [-16.948, -15.75, 13.109], [-14.722, -9.838, 13.139], [-15.851, -12.8, 13.09], [-10.172, -9.799, 13.121], [-7.96, -3.868, 13.124], [-9.074, -6.818, 13.083], [-6.779, -0.841, 13.146], [-22.638, -18.778, 13.11], [-2.273, -0.812, 13.087], [-7.585, 3.386, 15.578], [-9.154, -0.373, 15.572], [-10.539, -4.917, 15.636], [-15.778, -6.127, 15.596], [-20.625, -7.835, 15.628], [-19.174, -14.849, 15.544], [-23.876, -16.239, 15.67], [-2.706, 2.064, 19.754], [-6.868, 0.088, 19.708], [-11.05, -1.998, 19.741], [-15.368, -3.816, 19.765], [-15.76, -9.156, 19.735], [-19.841, -11.308, 19.681], [-23.919, -13.37, 19.774], [-6.587, 2.753, 23.592], [-10.62, 0.617, 23.592], [-11.271, -4.508, 23.592], [-15.303, -6.643, 23.592], [-19.335, -8.778, 23.592], [-19.987, -13.903, 23.592], [-24.019, -16.038, 23.592], [-2.881, 2.326, 27.341], [-6.913, 0.19, 27.341], [-10.945, -1.945, 27.341], [-14.978, -4.08, 27.341], [-15.629, -9.205, 27.341], [-19.661, -11.341, 27.341], [-23.693, -13.476, 27.341]]}, "structure_relaxed_by_DFT": {"cell_angstrom": [[-3.38, 2.989, 0.0], [-21.464, -20.926, 0.0], [0.0, 0.0, 32.841]], "elements": ["Si", "Si", "Si", "Si", "Si", "Si", "Si", "Si", "Si", "Si", "Mo", "Mo", "Mo", "Mo", "Mo", "Mo", "Mo", "Mo", "Mo", "Mo", "Si", "Si", "Si", "Si", "Si", "Si", "Si", "Si", "Si", "Si", "Si", "Si", "Si", "Si", "Si", "Si", "Si", "Si", "Si", "Si", "Mo", "Mo", "Mo", "Mo", "Mo", "Mo", "Mo", "Mo", "Mo", "Mo", "Si", "Si", "Si", "Si", "Si", "Si", "Si", "Si", "Si", "Si", "Si", "Si", "Si", "Si", "Si", "Si", "Si", "Si", "Si", "Si", "Mo", "Mo", "Mo", "Mo", "Mo", "Mo", "Mo", "Mo", "Mo", "Mo", "Si", "Si", "Si", "Si", "Si", "Si", "Si", "Si", "Si", "Si", "K", "K", "K", "K", "K", "K", "K", "K", "K", "K", "K", "K", "K", "K", "K", "K", "K", "K", "K", "K", "K", "K", "K", "K", "K", "K", "K", "K"], "positions_angstrom": [[-20.243, -19.679, 5.5], [-19.111, -16.689, 5.5], [-16.846, -10.71, 5.5], [-17.978, -13.7, 5.5], [-12.334, -10.71, 5.5], [-10.069, -4.731, 5.5], [-11.201, -7.721, 5.5], [-5.556, -4.731, 5.5], [-3.292, 1.248, 5.5], [-4.424, -1.742, 5.5], [-21.405, -15.821, 6.389], [-16.892, -15.821, 6.389], [-14.628, -9.842, 6.389], [-15.76, -12.832, 6.389], [-10.115, -9.842, 6.389], [-7.851, -3.863, 6.389], [-8.983, -6.853, 6.389], [-6.719, -0.874, 6.389], [-22.537, -18.811, 6.389], [-2.206, -0.874, 6.389], [-20.326, -17.939, 7.295], [-19.194, -14.95, 7.295], [-13.549, -11.96, 7.295], [-18.061, -11.96, 7.295], [-12.416, -8.97, 7.295], [-6.771, -5.981, 7.295], [-11.284, -5.981, 7.295], [-5.639, -2.992, 7.295], [-24.838, -17.939, 7.295], [-4.507, -0.002, 7.295], [-22.574, -17.087, 8.276], [-18.062, -17.087, 8.276], [-15.797, -11.108, 8.276], [-16.929, -14.098, 8.276], [-14.665, -8.119, 8.276], [-9.02, -5.129, 8.276], [-10.152, -8.119, 8.276], [-7.888, -2.14, 8.276], [-2.243, 0.85, 8.276], [-3.375, -2.14, 8.276], [-20.315, -16.234, 9.281], [-19.183, -13.244, 9.281], [-13.538, -10.255, 9.281], [-14.67, -13.244, 9.281], [-12.406, -7.266, 9.281], [-6.761, -4.276, 9.281], [-7.893, -7.266, 9.281], [-5.628, -1.287, 9.281], [-21.447, -19.224, 9.281], [-4.496, 1.703, 9.281], [-19.19, -18.365, 10.293], [-18.062, -15.383, 10.296], [-15.791, -9.395, 10.289], [-16.928, -12.392, 10.282], [-11.285, -9.403, 10.298], [-9.014, -3.416, 10.287], [-10.153, -6.415, 10.284], [-4.507, -3.423, 10.299], [-23.703, -18.366, 10.283], [-3.376, -0.436, 10.29], [-21.437, -17.517, 11.285], [-20.306, -14.536, 11.295], [-14.66, -11.537, 11.274], [-15.796, -14.529, 11.27], [-13.528, -8.556, 11.297], [-7.884, -5.559, 11.27], [-9.021, -8.556, 11.275], [-6.75, -2.574, 11.299], [-1.107, 0.427, 11.268], [-5.623, 0.409, 11.288], [-20.355, -19.641, 12.17], [-19.217, -16.659, 12.196], [-16.958, -10.669, 12.161], [-18.086, -13.651, 12.179], [-12.442, -10.681, 12.192], [-10.182, -4.69, 12.159], [-11.309, -7.676, 12.186], [-5.667, -4.703, 12.188], [-3.403, 1.299, 12.167], [-4.528, -1.705, 12.194], [-21.501, -15.803, 13.119], [-16.974, -15.769, 13.095], [-14.742, -9.831, 13.111], [-15.861, -12.799, 13.081], [-10.196, -9.8, 13.107], [-7.975, -3.855, 13.101], [-9.084, -6.818, 13.076], [-6.802, -0.845, 13.129], [-22.655, -18.778, 13.097], [-2.294, -0.819, 13.072], [-7.611, 3.393, 15.505], [-9.151, -0.368, 15.516], [-10.537, -5.011, 15.58], [-15.827, -6.123, 15.505], [-20.589, -7.877, 15.575], [-19.152, -14.88, 15.488], [-23.832, -16.193, 15.603], [-2.723, 2.083, 19.717], [-6.864, 0.069, 19.713], [-11.063, -1.934, 19.693], [-15.319, -3.851, 19.738], [-15.787, -9.147, 19.707], [-19.843, -11.303, 19.661], [-23.897, -13.377, 19.747], [-6.589, 2.751, 23.583], [-10.621, 0.616, 23.583], [-11.273, -4.509, 23.583], [-15.305, -6.644, 23.583], [-19.337, -8.78, 23.583], [-19.988, -13.904, 23.583], [-24.02, -16.04, 23.583], [-2.883, 2.324, 27.332], [-6.915, 0.189, 27.332], [-10.947, -1.947, 27.332], [-14.979, -4.082, 27.332], [-15.631, -9.207, 27.332], [-19.663, -11.342, 27.332], [-23.695, -13.477, 27.332]]}, "work_of_adhesion_is_capped": "The calculated work to part is larger than the metal's own work of cohesion, so the work of adhesion is the latter. The work to part is the interface's, and a margin of under about 0.1 J/m² doesn't settle which would break first.", "notes_on_the_results": {"warnings": ["The first layer's atoms have moved sideways against one another by 1.2 Å in rms, so that layer has turned or rearranged under the rest of the film, and the results are for that structure. In PET-MAD this placing takes 1.02 J/m² to part, against a median of 1.02 for all 16."]}, "run_times": ["search of a film's placings with PET-MAD (118 atoms): 61 s on 16 vCPUs (AMD EPYC).", "r²SCAN+rVV10 relaxation of a slab, 5 runs (28 to 118 atoms): 21 to 175 s each on 16 vCPUs (AMD EPYC, Intel Xeon)."]}